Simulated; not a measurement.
{"formula": "HgAl2Se4", "space_group": "Fd-3m", "property": "electric field gradients and quadrupole couplings", "method": {"name": "r²SCAN", "program": "dft", "known_error": "In our tests on 74 crystals, 83 quadrupole couplings of various elements lay typically 10% from the measured ones, and within 25% four times in five, though small ones can be far off."}, "notes": ["The gradients are for atoms at rest. Vzz is the tensor's principal value of largest size. A coupling is the size of eQVzz/h, for the isotope's tabulated quadrupole moment Q (Stone, IAEA, INDC(NDS)-0833, 2021).", "Spin–orbit coupling is left out, which can move the gradients at and beside Hg. In our tests it moved some heavy elements' by next to nothing, and Bi's in Bi₂Se₃ by over half.", "The remaining notes are on the crystal's structure and ground state.", "A real form can lie above another if it is made at high pressure or temperature. DFT can also misrank two forms, as r²SCAN puts rutile above anatase, and hcp Co above bcc.", "With spin–orbit coupling a gap in r²SCAN is usually too narrow, so it needn't be nearer the real one than the gap without."], "caution": "The crystal's structure or ground state is in some doubt; see the notes after the results.", "values": {"sites": {"Hg": {"Vzz_1e21_V_per_m2": 0.0}, "Al": {"Vzz_1e21_V_per_m2": -0.44, "asymmetry": 0.0, "Vzz_axis": "along ⟨111⟩", "isotope": "27Al", "quadrupole_coupling_size_MHz": 1.58, "highest_NQR_line_MHz": 0.473}, "Se": {"Vzz_1e21_V_per_m2": 7.79, "asymmetry": 0.0}}}, "structure": {"origin_choice": 2, "cell": {"a": 10.89}, "sites": [["Hg", "8a", 0.125, 0.125, 0.125], ["Al", "16d", 0.5, 0.5, 0.5], ["Se", "32e", 0.2642, 0.2642, 0.2642]], "relaxed_in": "r²SCAN", "starting_structure": "a calculated one from the Materials Project"}, "ground_state": {"method": "r²SCAN", "program": "dft", "energy_above_hull_meV_per_atom": 55, "magnetic_order": "none"}, "notes_on_the_results": {"notes": ["Among the atoms of Al, Vzz lies along 4 different directions.", "By Löwdin's projections, Al's p orbital along the axis of Vzz holds 0.58 electrons, and the two across it 0.58 each on average. These counts move charge from anions to cations, so they compare only between sites with like neighbours, and to about 0.03 electron. In our tests an imbalance of under 0.2 electron followed the gradient poorly.", "The remaining notes are on the crystal's structure and ground state.", "The crystal lies 55 meV per atom above another structure of this formula, a measured one (COD 1537368) in space group I-4.", "Without spin–orbit coupling, a narrow gap in r²SCAN of a compound of Sb, Te, Hg or Tl can be too wide as well as too narrow."]}, "run_times": {"this_property": ["r²SCAN single point with electric field gradients (14 atoms, 5×5×5 k-mesh): 7 s on 4 vCPUs (AMD EPYC).", "r²SCAN single point (14 atoms, 5×5×5 k-mesh): 11 s on 4 vCPUs (AMD EPYC).", "Together these used 72 vCPU-seconds."]}}